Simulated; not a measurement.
{"stack_from_the_bottom_up": "Mo(110) | about 12 C atoms per nm² | Mo(110)", "subject": "The electrical resistance and the adhesion of a join that holds foreign atoms, such as an etch, a precursor or the air leaves, as at the floor of a via in a chip's wiring.", "series": ["Conductors on both sides of about 12 C atoms per nm² (what changes is the conductor)", "C between two crystals of Mo(110) (what changes is its amount)", "About 12 foreign atoms per nm² between two crystals of Mo(110) (what changes is their element)"], "method": {"structure": "Plane-wave PAW r²SCAN in our DFT code, at 0 K, with a smooth cutoff centred on 450 eV and no spin–orbit coupling. The slab has 87 atoms and 56 Å², with vacuum beyond it and a dipole correction. Its crystals share one plane lattice, at which each bulk was relaxed along the normal. Each lead's outer planes keep that bulk's spacing, and the upper ones move as one block. The rest was relaxed with 14 k-points in the plane and 0.2 eV of Gaussian smearing, without spin.", "search": "The learned potentials PET-MAD-XS and PET-MAD proposed forms, in 1,620 relaxations and short anneals. Those varied each crystal's translation and twin, the foreign atoms' places, and the number of each lead's atoms at its face (by whole formula units), which come from or go to its bulk. The first, independent searches ended 0.00, 0.02, 0.03 and 0.04 J/m² over PET-MAD's lowest, and others went on from their forms, so a lower one may well exist. r²SCAN relaxed 12 forms, and the lowest that kept both leads' crystals whole is given. The faces, their orientation and the repeat were chosen, and the foreign atoms were kept at the join and from forming a gas's molecules, so their loss wasn't tried.", "resistance": "Landauer transmission at zero bias between two semi-infinite perfect crystals, from plane-wave PAW DFT in our DFT code, in r²SCAN, PBEsol and LAK (the meta-GGA of Lebeda, Aschebrock and Kümmel), all on one structure. The junction's potential comes from a slab of 167 atoms, with about 15 Å or more of each crystal, k-points that span 38 Å or more, a Gaussian smearing of 0.1 eV and no search for lower electronic states. Each crystal's potential comes from a bulk run of its own. The plane waves fade out smoothly around 450 eV in r²SCAN, 390 eV in PBEsol and 570 eV in LAK. The conductance per area, G, is averaged over the electrons' energies at 300 K, with the atoms at rest, and is summed over 100 inequivalent k-points in r²SCAN, on a fixed mesh of 14×14. With G₁ and G₂ the perfect crystals' ballistic conductances, the specific resistance is 1/G − (1/G₁ + 1/G₂)/2, a formula that takes the arriving electrons' directions to be randomised. 1 fΩ m² is 10⁻¹⁵ Ω m².", "adhesion": "The work of separation is the least that was found for a cut at the join, with the foreign atoms free to take any place on either face, so a fast crack may need more. The leads' atoms only relax after each such move, though that can rebuild a face. None comes from or goes to the bulk on parting, so the faces keep any vacancies of the join. The potentials relaxed 919 partings, and r²SCAN their best 6. Those came from two independent searches, whose works differed by 0.19 J/m² (3.9%). They tried other places for the foreign atoms only in cuts that ran among them or within about a plane of the nearest, though then from any depth, and only relaxed the other cuts. Each half keeps the stack's plane lattice, and was shaken and relaxed by r²SCAN, with no other search for reconstructions. The energies are single points with 32 k-points and 0.15 eV of smearing, extrapolated to none, each with a search for lower electronic states, which tries other magnetic orders in r²SCAN only. PBEsol and RPBE use r²SCAN's structures, scaled evenly to their own mean volume of the two leads."}, "checks_and_errors": {"resistance": "This method missed its lab check. On sharp joins of 27 pairs of elemental metals, the main method differed from the resistances measured in cold, mostly sputtered multilayers by a factor of 1.8 on average, with 16 too high, and several off by over threefold. A magnet counted by a quarter of the sum of its two spins' resistances. Without the 4 pairs that mix most in those samples the mean factor was 1.6. Where two pairs' measurements differ by over 75%, it ordered them rightly 83% of the time. Through a layer of h-BN it was many orders of magnitude under the one measurement, whose transferred sheet may not have been in clean contact. We found no usable measurement for a conducting liner, a residue or a compound's join. As a second code, SIESTA with TBtrans repeated 88 of our smaller junctions in PBEsol, on the same structures and by the same formula. Of those, 53 had a liner or residue, and 81 were drawn at random. It gave no result on 2 more. It hadn't finished 2 more. Our DFT code's whole resistance differed from SIESTA's by a median 1.9%, and by at most 17%.", "adhesion": "Works of adhesion missed our lab check, on 12 similar pairs, nearly all with Cu. Clean cells at 0 K differed from the measurements, most of which were made hot, by 99% of their size on average (10 too high).", "our_tests_of_these_stacks": "In 12 stacks, longer leads with refined k-points moved the resistance by under 4%, but by 9% through graphene. In eight, denser k-points moved the work by under 1%. The structure is far less sure. Nearly tied forms have differed twofold in resistance. In ten such joins a repeat of 1.6 to 2 times the area, with nearly the same amount, changed the resistance by a median 11% and by up to 33%. It changed the work by a median 11% and by up to 43%, except that the weakest join's doubled. Those changes include any misses of the searches. In 12 drawn at random, a search of twice the effort from another seed ended over 0.01 J/m² lower twice and higher twice, by up to 0.09 J/m² (about 4% of a typical work). ", "limits": "A join with foreign atoms is in the lowest form that was found with the conductors' faces free to rearrange, and not as a process would leave it. Leads of one conductor are aligned or twinned, so their clean join has no ordinary grain boundary and little or no resistance, whereas two conductors' has its own. The repeat is too small for wide islands. Semilocal functionals can make an oxide or a halide conduct too well."}, "layers_in_r²SCAN": {"lower Mo": {"crystal": "bcc", "surface_cells": 8, "principal_strains_in_the_plane_percent": [0.0, 0.0], "strain_along_the_normal_percent": 0.0}, "C": {"atoms": {"C": 7}, "atoms_per_nm2": 12.5, "range_of_their_heights_A": 2.49}, "upper Mo": {"crystal": "bcc", "surface_cells": 8, "principal_strains_in_the_plane_percent": [0.0, 0.0], "strain_along_the_normal_percent": 0.0, "least_angle_between_its_closest_rows_and_those_of_the_crystal_below_deg": 0}, "the_conductor's_atoms_at_the_join_beyond_two_perfect_faces": 0}, "resistance": {"by_method": {"r²SCAN": {"specific_resistance_fOhm_m2": 1.38, "conductance_per_fOhm_m2": 0.4453, "perfect_crystal's_ballistic_conductance_per_fOhm_m2": 1.16, "percent_of_channels_reflected": 61.5, "change_in_the_resistance_on_every_other_k_point_percent": -0.3}, "PBEsol": {"specific_resistance_fOhm_m2": 1.29, "conductance_per_fOhm_m2": 0.4708, "perfect_crystal's_ballistic_conductance_per_fOhm_m2": 1.19, "percent_of_channels_reflected": 60.6, "change_in_the_resistance_on_every_other_k_point_percent": -0.1}, "LAK": {"specific_resistance_fOhm_m2": 1.49, "conductance_per_fOhm_m2": 0.4195, "perfect_crystal's_ballistic_conductance_per_fOhm_m2": 1.12, "percent_of_channels_reflected": 62.4, "change_in_the_resistance_on_every_other_k_point_percent": -0.8}}, "range_across_methods_as_percent_of_their_mean": 14.6, "what_it_adds_to_a_via_of_10_by_10_nm_in_r²SCAN_ohm": 13.8}, "adhesion": {"the weakest cut": {"work_of_separation_J_m2": {"r²SCAN": 4.93, "PBEsol": 5.38, "RPBE": 4.23}, "C_atoms_on_each_half": {"lower": 4, "upper": 3}, "outer_layers_of_each_relaxed_half_ending_at_its_face": {"lower": "8 Mo / 7 Mo + 4 C", "upper": "8 Mo / 3 C / 1 Mo"}, "work_functions_of_the_parted_faces_in_r²SCAN_eV": {"lower half": 4.35, "upper half": 3.44}}}, "the_last_work_in_two_codes_by_r²SCAN_on_the_relaxation's_k_points_J_m2": {"VASP": 4.92, "our DFT code": 4.92}, "other_low_forms": [{"r²SCAN_energy_over_the_given_form_J_m2": 0.037, "r²SCAN_specific_resistance_fOhm_m2": 1.31}, {"r²SCAN_energy_over_the_given_form_J_m2": 0.042, "r²SCAN_specific_resistance_fOhm_m2": 1.52}], "with_copper_for_comparison": {"Cu(111) | about 12 C atoms per nm² | Cu(111)": {"specific_resistance_fOhm_m2": {"r²SCAN": 0.828, "PBEsol": 0.806, "LAK": 0.855}, "work_of_separation_J_m2": {"r²SCAN": 2.26, "PBEsol": 2.6, "RPBE": 1.45}, "notes": ["On parting, 10 Cu of the leads moved by over 1 Å (up to 2.8), and the work includes whatever that rebuilding gains."]}}, "bonds_and_charges_in_r²SCAN": {"C": {"its_atoms": {"C": {"atoms": 7, "mean_bader_charge_e": -1.48}}, "their_neighbours": {"C-C": {"shortest_A": 2.75}, "C-Mo": {"shortest_A": 2.02, "within_2.65_A": {"for_each_atom": 6.0, "mean_A": 2.13}}}, "the_leads'_atoms_within_its_range_of_heights": {"Mo": {"atoms": 8, "mean_bader_charge_e": 0.63}}, "the_leads'_atoms_that_it_touches_beyond_that_range": {"Mo": {"atoms": 13, "mean_bader_charge_e": 0.39}}}, "the leads' deeper relaxed planes": {"lower Mo": {"Mo": {"atoms": 11, "mean_bader_charge_e": 0.01}}, "upper Mo": {"Mo": {"atoms": 16, "mean_bader_charge_e": 0.02}}}, "net_bader_charge_e_per_nm2": {"C": -18.5}}, "notes": ["From the bottom up, the repeat's layers of atoms around the C are 8 Mo / 8 Mo / 2 C / 8 Mo / 5 C / 8 Mo / 8 Mo, with 2.3, 1.2, 1.2, 1.3, 1.3 and 2.3 Å between their mean heights. The plane there that the fewest bonds between the leads' atoms cross has 39% as many as in the lower crystal, counting a bond as fading from 2.81 to 3.14 Å.", "On parting, 5 Mo of the leads moved by over 1 Å (up to 1.8), and the work includes whatever that rebuilding gains."], "structure": {"about": "The relaxed slab. Its first 16 atoms and its next 16 are perfect crystal, which the lower and the upper lead continue.", "cell_A": [[7.7178, 0.0, 0.0], [2.5726, 7.2764, 0.0], [0.0, 0.0, 34.0]], "atoms_A": [["Mo", 5.145, 3.638, 8.728], ["Mo", 5.145, 6.367, 8.728], ["Mo", 2.573, 1.819, 8.728], ["Mo", 2.573, 4.548, 8.728], ["Mo", 0.0, 0.0, 8.728], ["Mo", 7.718, 2.729, 8.728], ["Mo", 7.718, 5.457, 8.728], ["Mo", 5.145, 0.91, 8.728], ["Mo", 6.432, 4.548, 6.5], ["Mo", 3.859, 0.0, 6.5], ["Mo", 3.859, 2.729, 6.5], ["Mo", 3.859, 5.457, 6.5], ["Mo", 1.286, 0.91, 6.5], ["Mo", 1.286, 3.638, 6.5], ["Mo", 9.004, 6.367, 6.5], ["Mo", 6.432, 1.819, 6.5], ["Mo", 9.632, 5.483, 24.913], ["Mo", 1.914, 2.754, 24.913], ["Mo", 1.914, 0.026, 24.913], ["Mo", 4.487, 4.574, 24.913], ["Mo", 4.487, 1.845, 24.913], ["Mo", 7.06, 6.393, 24.913], ["Mo", 7.06, 3.664, 24.913], ["Mo", 7.06, 0.935, 24.913], ["Mo", 3.201, 6.393, 27.141], ["Mo", 3.201, 3.664, 27.141], ["Mo", 3.201, 0.935, 27.141], ["Mo", 5.773, 5.483, 27.141], ["Mo", 5.773, 2.754, 27.141], ["Mo", 5.773, 0.026, 27.141], ["Mo", 8.346, 4.574, 27.141], ["Mo", 8.346, 1.845, 27.141], ["Mo", 1.481, 0.828, 15.462], ["Mo", 1.581, 3.514, 15.464], ["Mo", 9.066, 6.152, 15.466], ["Mo", 6.789, 1.297, 15.936], ["Mo", 6.718, 3.993, 15.859], ["Mo", 6.496, 6.962, 15.477], ["Mo", 4.158, 2.4, 15.661], ["Mo", 4.012, 5.311, 15.494], ["Mo", 2.649, 1.817, 13.2], ["Mo", 2.584, 4.501, 13.176], ["Mo", 2.588, 7.196, 13.226], ["Mo", 7.747, 2.613, 13.304], ["Mo", 7.703, 5.355, 13.264], ["Mo", 5.202, 0.881, 13.282], ["Mo", 5.109, 3.743, 13.152], ["Mo", 5.076, 6.493, 13.048], ["Mo", 3.873, 2.712, 10.96], ["Mo", 3.841, 5.463, 10.914], ["Mo", 1.267, 0.935, 10.945], ["Mo", 1.286, 3.63, 10.974], ["Mo", 9.008, 6.358, 10.978], ["Mo", 6.441, 1.815, 10.979], ["Mo", 6.447, 4.545, 10.953], ["Mo", 3.886, -0.004, 10.941], ["Mo", 5.823, 2.708, 18.338], ["Mo", 5.637, 0.077, 18.145], ["Mo", 8.424, 4.597, 18.229], ["Mo", 8.341, 1.973, 18.137], ["Mo", 3.116, 6.519, 18.097], ["Mo", 3.251, 3.636, 18.193], ["Mo", 3.149, 0.879, 18.226], ["Mo", 5.769, 5.435, 18.198], ["Mo", 7.062, 3.675, 20.47], ["Mo", 7.054, 0.94, 20.44], ["Mo", 9.629, 5.507, 20.439], ["Mo", 1.911, 2.753, 20.457], ["Mo", 1.89, 0.038, 20.437], ["Mo", 4.466, 4.601, 20.458], ["Mo", 4.469, 1.844, 20.473], ["Mo", 7.063, 6.392, 20.461], ["Mo", 8.351, 4.573, 22.692], ["Mo", 8.348, 1.845, 22.682], ["Mo", 3.196, 6.401, 22.685], ["Mo", 3.197, 3.67, 22.683], ["Mo", 3.202, 0.934, 22.689], ["Mo", 5.77, 5.489, 22.681], ["Mo", 5.774, 2.756, 22.684], ["Mo", 5.777, 0.025, 22.685], ["C", 4.908, 3.934, 16.905], ["C", 5.98, 2.426, 14.465], ["C", 2.352, 4.998, 16.865], ["C", 7.433, 5.797, 16.883], ["C", 4.801, 6.744, 16.856], ["C", 5.928, 5.242, 14.418], ["C", 2.349, 2.211, 16.865]]}, "run_times": ["r²SCAN relaxation of a bulk crystal, in our DFT code (1 atoms): 4 s on 8 vCPUs (AMD EPYC).", "r²SCAN relaxation of the bulk crystals on their common plane lattice, in our DFT code (1 atoms): 9 s on 16 vCPUs (AMD EPYC).", "search for the stack's forms with the learned potentials PET-MAD-XS and PET-MAD, 7 runs (87 atoms): 631 to 1,322 s each on 16 vCPUs (AMD EPYC, Intel Xeon).", "r²SCAN relaxation of the stack, in our DFT code, 12 runs (85 to 87 atoms): 331 to 1,369 s each on 16 vCPUs (AMD EPYC, Intel Xeon).", "r²SCAN single point of a strained bulk crystal, in our DFT code (1 atoms): 15 s on 16 vCPUs (AMD EPYC).", "r²SCAN single point, in our DFT code, 5 runs (35 to 87 atoms): 554 to 4,458 s each on 16 vCPUs (AMD EPYC 9755, Intel Xeon).", "search for the weakest cut with the learned potentials PET-MAD-XS and PET-MAD, 2 runs (87 atoms): 220 to 307 s each on 16 vCPUs (Intel Xeon).", "r²SCAN relaxation of one of the parted halves, in our DFT code, 12 runs (35 to 52 atoms): 84 to 238 s each on 16 vCPUs (Intel Xeon, Intel Xeon 6975P-C, Intel Xeon Platinum 8375C, Intel Xeon Platinum 8488C).", "PBEsol relaxation of a bulk crystal, in our DFT code (1 atoms): 6 s on 8 vCPUs (AMD EPYC).", "PBEsol single point, in our DFT code, 3 runs (35 to 87 atoms): 203 to 952 s each on 16 vCPUs (AMD EPYC 9755, Intel Xeon 6975P-C).", "RPBE relaxation of a bulk crystal, in our DFT code (1 atoms): 6 s on 8 vCPUs (AMD EPYC).", "RPBE single point, in our DFT code, 3 runs (35 to 87 atoms): 272 to 744 s each on 16 vCPUs (AMD EPYC 9755, Intel Xeon, Intel Xeon 6975P-C).", "r²SCAN transmission in our DFT code, 3 runs (167 atoms): 1,041 to 2,464 s each on 32 vCPUs (AMD EPYC, AMD EPYC 9755, Intel Xeon).", "PBEsol transmission in our DFT code (167 atoms): 1,501 s on 32 vCPUs (AMD EPYC 9755).", "LAK transmission in our DFT code (167 atoms): 1,848 s on 32 vCPUs (AMD EPYC 9755)."]}